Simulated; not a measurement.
{"formula": "Rb3Na2AgF9", "space_group": "C2/m", "property": "electric field gradients and quadrupole couplings", "method": {"name": "r²SCAN", "program": "dft", "known_error": "In our tests on 74 crystals, none a known magnet or with a U, 83 quadrupole couplings lay typically 10% from the measured ones, but small ones can be far off, and in four salts with nearly degenerate d orbitals Fe's Mössbauer splittings were mostly 1.6 to 3 times too large."}, "notes": ["The gradients are for atoms at rest. Vzz is the tensor's principal value of largest size. A coupling is the size of eQVzz/h, for the isotope's tabulated quadrupole moment Q (Stone, IAEA, INDC(NDS)-0833, 2021). A site's number counts its element's sites in the structure's order.", "The gradients are those of the magnetic state, whose order, uneven filling of the orbitals or slight distortion can give a site a gradient or an asymmetry that the structure's symmetry forbids. Where it makes a site's atoms differ, the largest is given. An NQR line leaves out the hyperfine field of that order, which would split it.", "The remaining notes are on the crystal's structure and ground state.", "Without a U, r²SCAN can turn an insulating oxide or halide with moments into a metal.", "r²SCAN can give a metal moments that are too large, or that the real one lacks, and can choose the wrong order."], "caution": "The crystal's structure or ground state is in some doubt; see the notes after the results.", "structure": {"cell": {"a": 10.678, "b": 6.043, "c": 7.542, "beta": 90.8}, "sites": [["Rb", "2a", 0, 0, 0], ["Rb", "4i", 0.3303, 0, 0.7073], ["Na", "4i", 0.3352, 0, 0.1681], ["Ag", "2c", 0, 0, 0.5], ["F", "2b", 0, 0.5, 0], ["F", "4e", 0.25, 0.25, 0], ["F", "4i", 0.1676, 0, 0.3599], ["F", "8j", 0.0685, 0.2305, 0.6575]], "relaxed_in": "r²SCAN", "starting_structure": "a calculated one from the Alexandria database"}, "values": {"sites": {"Rb1": {"Vzz_1e21_V_per_m2": 3.68, "asymmetry": 0.28, "isotope": "87Rb", "quadrupole_coupling_size_MHz": 11.9, "highest_NQR_line_MHz": 6.01}, "Rb2": {"Vzz_1e21_V_per_m2": -2.52, "asymmetry": 0.36, "isotope": "87Rb", "quadrupole_coupling_size_MHz": 8.13, "highest_NQR_line_MHz": 4.15}, "Na": {"Vzz_1e21_V_per_m2": -0.17, "asymmetry": 0.02, "Vzz_axis": "at 79° to its shortest bond (to F)", "isotope": "23Na", "quadrupole_coupling_size_MHz": 0.434, "highest_NQR_line_MHz": 0.217}, "Ag": {"Vzz_1e21_V_per_m2": -13.2, "asymmetry": 0.01}, "F1": {"Vzz_1e21_V_per_m2": -1.8, "asymmetry": 0.14}, "F2": {"Vzz_1e21_V_per_m2": 3.62, "asymmetry": 0.2}, "F3": {"Vzz_1e21_V_per_m2": 15.7, "asymmetry": 0.0}, "F4": {"Vzz_1e21_V_per_m2": 21.0, "asymmetry": 0.0}}}, "ground_state": {"method": "r²SCAN", "program": "dft", "energy_above_hull_meV_per_atom": 22, "magnetic_order": "ferromagnetic", "kind_of_order_is_decided_in_this_method": false}, "notes_on_the_results": {"notes": ["At Rb1, Rb2, Ag, F1, F2, F3 and F4, a coarser mesh of k-points may change the gradient by up to a quarter, or by 0.04 × 10²¹ V/m² where it is small.", "The remaining notes are on the crystal's structure and ground state.", "The crystal's relaxation began in space group P-3m1 with 15 atoms in the primitive cell, and didn't keep that symmetry.", "The magnetic order is undecided, since the lowest states are too close to rank with confidence.", "The ground state's Fermi level lies about 0.1 eV below a gap of about 0.5 eV, with 1 hole between them for every 15 atoms."]}, "run_times": {"this_property": ["r²SCAN single point with electric field gradients, 2 runs (30 atoms, spin-polarised): 1.8 min (120 k-points) and 2.2 min (225 k-points) on 16 vCPUs (Intel Xeon)."]}}